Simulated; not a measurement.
{"series": "Core levels after adsorption of CF2 on hydroxylated amorphous oxides", "what_changes": "the oxide", "about": "These values are gathered from the members' own records, and the series may have further members that aren't given here. A pair of members is compared in the methods that have both. The methods disagree on it if two put it in opposite orders, each by more than any stated margin, and it's otherwise too close to tell if one is within that margin. Signs are counted likewise. A percentage is null where the mean size is within the margin. Agreement between methods doesn't show that they're right.", "quantities": [{"quantity": "C 1s binding energy from the clean face's vacuum level, in eV", "methods_and_checks": ["Plane-wave PAW DFT in VASP 6.6.1, as the difference of total energies with and without a core hole, corrected on a surface for the hole's periodic images. Each functional takes the same structure, which r²SCAN+rVV10 in our DFT code relaxed, mostly from a learned potential's proposal. Each element's binding energies are tied to one measured line, so the functionals' agreement on their size shows little, and it's their changes between members that test them. The runs have a frozen core, and on our test molecules r²SCAN's 2p shifts of Al, Si, P and S were on average 6 to 7% larger than all-electron PySCF's, by up to 0.6 eV, and some metals' were off by as large a share or more. A small shift whose initial- and final-state parts nearly cancel can be off by a larger one. A member with unlike atoms of an element gives the sort that its note names. Unless the quantity names an element, that atom can be of another element from one member to the next, as the one that binds comes first. Outside metals each face has its own zero, its vacuum level, so a change of binding energy between faces includes that of their potentials, and spectra wouldn't show it as it stands. Members can differ in their site and coverage, and their own records have the known errors."], "members": [{"member": "amorphous Al₂O₃ with 7.2 OH per nm²", "note": "1s of C in CF2, bonded to 2 F, and to O and Al of the surface; its sort is unchecked against measurements", "r²SCAN": 294.25, "HSE06": 294.49, "PBEsol": 294.17}, {"member": "amorphous InGaZnO₄ with 6.9 OH per nm²", "note": "1s of C in CF2, bonded to 2 F, and to O and Ga of the surface; its sort is unchecked against measurements", "r²SCAN": 294.23, "HSE06": 294.45, "PBEsol": 294.18}, {"member": "amorphous HfO₂ with 6.7 OH per nm²", "note": "1s of C in CF2, bonded to 2 F, and to O and Hf of the surface; its own record has a doubt; its sort is unchecked against measurements", "r²SCAN": 292.98, "HSE06": 293.29, "PBEsol": 292.95}], "agreement": {"margin": 0.1, "all methods": {"on_each_member's_sign": {"agree": 3, "disagree": 0}, "on_each_pair's_order": {"agree": 2, "disagree": 0, "too_close_to_tell": 1}}, "HSE06 against r²SCAN": {"on_each_member's_sign": {"agree": 3, "disagree": 0}, "on_each_pair's_order": {"agree": 2, "disagree": 0, "too_close_to_tell": 1}, "mean_difference": 0.257, "mean_absolute_difference_as_percent_of_the_mean_size": 0.1, "mean_absolute_difference_in_changes_between_members_as_percent_of_their_mean_size": 7.1}, "PBEsol against r²SCAN": {"on_each_member's_sign": {"agree": 3, "disagree": 0}, "on_each_pair's_order": {"agree": 2, "disagree": 0, "too_close_to_tell": 1}, "mean_difference": -0.0533, "mean_absolute_difference_as_percent_of_the_mean_size": 0.0, "mean_absolute_difference_in_changes_between_members_as_percent_of_their_mean_size": 3.9}}}, {"quantity": "shift from free CF2's C bonded to 2 F, in eV", "methods_and_checks": ["Plane-wave PAW DFT in VASP 6.6.1, as the difference of total energies with and without a core hole, corrected on a surface for the hole's periodic images. Each functional takes the same structure, which r²SCAN+rVV10 in our DFT code relaxed, mostly from a learned potential's proposal. Each element's binding energies are tied to one measured line, so the functionals' agreement on their size shows little, and it's their changes between members that test them. The runs have a frozen core, and on our test molecules r²SCAN's 2p shifts of Al, Si, P and S were on average 6 to 7% larger than all-electron PySCF's, by up to 0.6 eV, and some metals' were off by as large a share or more. A small shift whose initial- and final-state parts nearly cancel can be off by a larger one. A member with unlike atoms of an element gives the sort that its note names. Unless the quantity names an element, that atom can be of another element from one member to the next, as the one that binds comes first. Outside metals each face has its own zero, its vacuum level, so a change of binding energy between faces includes that of their potentials, and spectra wouldn't show it as it stands. Members can differ in their site and coverage, and their own records have the known errors."], "members": [{"member": "amorphous Al₂O₃ with 7.2 OH per nm²", "note": "1s of C in CF2, bonded to 2 F, and to O and Al of the surface; counted from free CF2's C bonded to 2 F; its sort is unchecked against measurements", "r²SCAN": -3.95, "HSE06": -4.08, "PBEsol": -3.95}, {"member": "amorphous InGaZnO₄ with 6.9 OH per nm²", "note": "1s of C in CF2, bonded to 2 F, and to O and Ga of the surface; counted from free CF2's C bonded to 2 F; its sort is unchecked against measurements", "r²SCAN": -3.97, "HSE06": -4.12, "PBEsol": -3.94}, {"member": "amorphous HfO₂ with 6.7 OH per nm²", "note": "1s of C in CF2, bonded to 2 F, and to O and Hf of the surface; counted from free CF2's C bonded to 2 F; its own record has a doubt; its sort is unchecked against measurements", "r²SCAN": -5.21, "HSE06": -5.28, "PBEsol": -5.17}], "agreement": {"margin": 0.1, "all methods": {"on_each_member's_sign": {"agree": 3, "disagree": 0}, "on_each_pair's_order": {"agree": 2, "disagree": 0, "too_close_to_tell": 1}}, "HSE06 against r²SCAN": {"on_each_member's_sign": {"agree": 3, "disagree": 0}, "on_each_pair's_order": {"agree": 2, "disagree": 0, "too_close_to_tell": 1}, "mean_difference": -0.117, "mean_absolute_difference_as_percent_of_the_mean_size": 2.7, "mean_absolute_difference_in_changes_between_members_as_percent_of_their_mean_size": 6.3}, "PBEsol against r²SCAN": {"on_each_member's_sign": {"agree": 3, "disagree": 0}, "on_each_pair's_order": {"agree": 2, "disagree": 0, "too_close_to_tell": 1}, "mean_difference": 0.0233, "mean_absolute_difference_as_percent_of_the_mean_size": 0.5, "mean_absolute_difference_in_changes_between_members_as_percent_of_their_mean_size": 3.2}}}, {"quantity": "F 1s binding energy from the clean face's vacuum level, in eV", "methods_and_checks": ["Plane-wave PAW DFT in VASP 6.6.1, as the difference of total energies with and without a core hole, corrected on a surface for the hole's periodic images. Each functional takes the same structure, which r²SCAN+rVV10 in our DFT code relaxed, mostly from a learned potential's proposal. Each element's binding energies are tied to one measured line, so the functionals' agreement on their size shows little, and it's their changes between members that test them. The runs have a frozen core, and on our test molecules r²SCAN's 2p shifts of Al, Si, P and S were on average 6 to 7% larger than all-electron PySCF's, by up to 0.6 eV, and some metals' were off by as large a share or more. A small shift whose initial- and final-state parts nearly cancel can be off by a larger one. A member with unlike atoms of an element gives the sort that its note names. Unless the quantity names an element, that atom can be of another element from one member to the next, as the one that binds comes first. Outside metals each face has its own zero, its vacuum level, so a change of binding energy between faces includes that of their potentials, and spectra wouldn't show it as it stands. Members can differ in their site and coverage, and their own records have the known errors."], "members": [{"member": "amorphous Al₂O₃ with 7.2 OH per nm²", "note": "1s of F in CF2, bonded to C; its sort is unchecked against measurements", "r²SCAN": 690.94, "HSE06": 690.93, "PBEsol": 690.94}, {"member": "amorphous InGaZnO₄ with 6.9 OH per nm²", "note": "1s of F in CF2, bonded to C; its sort is unchecked against measurements", "r²SCAN": 691.3, "HSE06": 691.3, "PBEsol": 691.3}, {"member": "amorphous HfO₂ with 6.7 OH per nm²", "note": "1s of F in CF2, bonded to C, and to Hf of the surface; its own record has a doubt; its sort is unchecked against measurements", "r²SCAN": 689.69, "HSE06": 689.65, "PBEsol": 689.75}], "agreement": {"margin": 0.1, "all methods": {"on_each_member's_sign": {"agree": 3, "disagree": 0}, "on_each_pair's_order": {"agree": 3, "disagree": 0}}, "HSE06 against r²SCAN": {"on_each_member's_sign": {"agree": 3, "disagree": 0}, "on_each_pair's_order": {"agree": 3, "disagree": 0}, "mean_difference": -0.0167, "mean_absolute_difference_as_percent_of_the_mean_size": 0.0, "mean_absolute_difference_in_changes_between_members_as_percent_of_their_mean_size": 2.5}, "PBEsol against r²SCAN": {"on_each_member's_sign": {"agree": 3, "disagree": 0}, "on_each_pair's_order": {"agree": 3, "disagree": 0}, "mean_difference": 0.02, "mean_absolute_difference_as_percent_of_the_mean_size": 0.0, "mean_absolute_difference_in_changes_between_members_as_percent_of_their_mean_size": 3.7}}}, {"quantity": "shift from free CF2's F bonded to C, in eV", "methods_and_checks": ["Plane-wave PAW DFT in VASP 6.6.1, as the difference of total energies with and without a core hole, corrected on a surface for the hole's periodic images. Each functional takes the same structure, which r²SCAN+rVV10 in our DFT code relaxed, mostly from a learned potential's proposal. Each element's binding energies are tied to one measured line, so the functionals' agreement on their size shows little, and it's their changes between members that test them. The runs have a frozen core, and on our test molecules r²SCAN's 2p shifts of Al, Si, P and S were on average 6 to 7% larger than all-electron PySCF's, by up to 0.6 eV, and some metals' were off by as large a share or more. A small shift whose initial- and final-state parts nearly cancel can be off by a larger one. A member with unlike atoms of an element gives the sort that its note names. Unless the quantity names an element, that atom can be of another element from one member to the next, as the one that binds comes first. Outside metals each face has its own zero, its vacuum level, so a change of binding energy between faces includes that of their potentials, and spectra wouldn't show it as it stands. Members can differ in their site and coverage, and their own records have the known errors."], "members": [{"member": "amorphous Al₂O₃ with 7.2 OH per nm²", "note": "1s of F in CF2, bonded to C; counted from free CF2's F bonded to C; its sort is unchecked against measurements", "r²SCAN": -4.55, "HSE06": -4.53, "PBEsol": -4.59}, {"member": "amorphous InGaZnO₄ with 6.9 OH per nm²", "note": "1s of F in CF2, bonded to C; counted from free CF2's F bonded to C; its sort is unchecked against measurements", "r²SCAN": -4.19, "HSE06": -4.17, "PBEsol": -4.23}, {"member": "amorphous HfO₂ with 6.7 OH per nm²", "note": "1s of F in CF2, bonded to C, and to Hf of the surface; counted from free CF2's F bonded to C; its own record has a doubt; its sort is unchecked against measurements", "r²SCAN": -5.79, "HSE06": -5.82, "PBEsol": -5.78}], "agreement": {"margin": 0.1, "all methods": {"on_each_member's_sign": {"agree": 3, "disagree": 0}, "on_each_pair's_order": {"agree": 3, "disagree": 0}}, "HSE06 against r²SCAN": {"on_each_member's_sign": {"agree": 3, "disagree": 0}, "on_each_pair's_order": {"agree": 3, "disagree": 0}, "mean_difference": 0.00333, "mean_absolute_difference_as_percent_of_the_mean_size": 0.5, "mean_absolute_difference_in_changes_between_members_as_percent_of_their_mean_size": 3.1}, "PBEsol against r²SCAN": {"on_each_member's_sign": {"agree": 3, "disagree": 0}, "on_each_pair's_order": {"agree": 3, "disagree": 0}, "mean_difference": -0.0233, "mean_absolute_difference_as_percent_of_the_mean_size": 0.6, "mean_absolute_difference_in_changes_between_members_as_percent_of_their_mean_size": 3.1}}}, {"quantity": "shift from the substrate's own line, of a surface atom that the species has changed, in eV", "methods_and_checks": ["Plane-wave PAW DFT in VASP 6.6.1, as the difference of total energies with and without a core hole, corrected on a surface for the hole's periodic images. Each functional takes the same structure, which r²SCAN+rVV10 in our DFT code relaxed, mostly from a learned potential's proposal. Each element's binding energies are tied to one measured line, so the functionals' agreement on their size shows little, and it's their changes between members that test them. The runs have a frozen core, and on our test molecules r²SCAN's 2p shifts of Al, Si, P and S were on average 6 to 7% larger than all-electron PySCF's, by up to 0.6 eV, and some metals' were off by as large a share or more. A small shift whose initial- and final-state parts nearly cancel can be off by a larger one. A member with unlike atoms of an element gives the sort that its note names. Unless the quantity names an element, that atom can be of another element from one member to the next, as the one that binds comes first. Outside metals each face has its own zero, its vacuum level, so a change of binding energy between faces includes that of their potentials, and spectra wouldn't show it as it stands. Members can differ in their site and coverage, and their own records have the known errors."], "members": [{"member": "amorphous Al₂O₃ with 7.2 OH per nm²", "note": "2p3/2 of surface Al bonded to 3 O, and to C of the species; its sort is unchecked against measurements", "r²SCAN": -0.4, "HSE06": -0.36, "PBEsol": -0.35}, {"member": "amorphous InGaZnO₄ with 6.9 OH per nm²", "note": "1s of surface O bonded to Zn and Ga, and to C of the species; its sort is unchecked against measurements", "r²SCAN": 2.16, "HSE06": 2.17, "PBEsol": 2.15}, {"member": "amorphous HfO₂ with 6.7 OH per nm²", "note": "4f7/2 of surface Hf bonded to 6 O, and to F of the species; its own record has a doubt; its sort is unchecked against measurements", "r²SCAN": 0.43, "HSE06": 0.47, "PBEsol": 0.41}], "agreement": {"margin": 0.1, "all methods": {"on_each_member's_sign": {"agree": 3, "disagree": 0}, "on_each_pair's_order": {"agree": 3, "disagree": 0}}, "HSE06 against r²SCAN": {"on_each_member's_sign": {"agree": 3, "disagree": 0}, "on_each_pair's_order": {"agree": 3, "disagree": 0}, "mean_difference": 0.03, "mean_absolute_difference_as_percent_of_the_mean_size": 3.0, "mean_absolute_difference_in_changes_between_members_as_percent_of_their_mean_size": 1.2}, "PBEsol against r²SCAN": {"on_each_member's_sign": {"agree": 3, "disagree": 0}, "on_each_pair's_order": {"agree": 3, "disagree": 0}, "mean_difference": 0.00667, "mean_absolute_difference_as_percent_of_the_mean_size": 2.7, "mean_absolute_difference_in_changes_between_members_as_percent_of_their_mean_size": 2.7}}}]}